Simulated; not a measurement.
{"fragment": "Co(tmeda)(C2H4)Cl", "formula": "CoC8H20N2Cl", "abbreviations": {"tmeda": "tetramethylethylenediamine, C6H16N2"}, "face": "CoAl(110)", "about": "Part of a network of reactions for the thermal atomic layer deposition of CoAl on itself. The slab was cut from the crystal at rev-vdW-DF2's lattice (a = 2.839 Å), and is 6.2 Å thick, with its lowest 50% of atoms held and Al and Co outermost. It's the face that NiAl and RhAl have lowest in rev-vdW-DF2, and its surface energy is 5% above that of CoAl's own lowest, (210), at the middle of the film's range of chemical potentials. In rev-vdW-DF2's tests of this slab with Cl, CO and an adatom, a finer k-mesh than the energies' moved an energy of adsorption by up to 0.02 eV (0.8%), a wider cell (where the site was the same) by 0.006 eV (0.3%), and more held layers by 0.04 eV (1.9%), where the percentages are of those energies' mean size. The clean slab has no moment in rev-vdW-DF2, but r²SCAN+rVV10 has a magnetic state that is 41 meV an atom lower, which isn't used.", "method": "Plane-wave PAW DFT. rev-vdW-DF2 made the structures and vibrations, from starts that learned potentials proposed, and r²SCAN+rVV10, optB88-vdW and RPBE are single points on those structures. optB88-vdW is close kin to rev-vdW-DF2, so their agreement shows little, and RPBE has no dispersion, so it binds large fragments too weakly. A star marks what is adsorbed. Each fragment is alone in its cell on a clean face, where a film that grows is crowded and rough. Energies are electronic, with no zero-point energy unless they say so. The slab is Al56Co56, with its lowest 56 atoms held, in a cell of 1.60 nm² by 25 Å, with a dipole correction. Its k-mesh is 2×2 shifted for structures and 2×2 shifted for energies, which are extrapolated from a Gaussian smearing of 0.2 eV. Each energy had a search for lower electronic states. rev-vdW-DF2's also tested for a magnet, and the other methods have spin only where it found one. Free molecules and solids were relaxed in rev-vdW-DF2 too, in cells and meshes of their own, and each method has one cutoff for them and the slab. Atoms count as bonded within 1.22 times the sum of their covalent radii plus 0.1 Å, and hollows of different stacking aren't told apart. Wavenumbers are with the slab held still, so by the reduced mass the stretch of a bond to one of its atoms is too low, by up to about half where that atom is much the lighter.", "search": "The learned potential PET-MAD relaxed 112 starts, which were made by docking it at random sites. It then tried 96 changes to the lowest. Another learned potential relaxed 144 more starts. DFT relaxed 6 of the proposed structures. Its state came from none of those searches' starts, but from a second search or a saddle's descent.", "known_errors": ["Against 9 binding energies of H, O and small molecules on Ru, Rh and Ir, derived from measurements, the mean absolute error was 0.33 eV (29% of the mean size) in rev-vdW-DF2, 0.49 (43%) in r²SCAN+rVV10, 0.33 (29%) in optB88-vdW and 0.29 (25%) in RPBE. In rev-vdW-DF2, all of them were too strong. RPBE's error is mostly that of NH₃ and two alkanes, which it binds too weakly or not at all. In rev-vdW-DF2, 7 differences between them of over 0.2 eV (0.61 on average) were 25% off, and 100% had the right sign. So rev-vdW-DF2 missed our pass mark (0.2 eV and 25%, with differences under 50% off and 85% right in sign). Trends between faces are barely tested. No measured case had a halogen, a precursor or a large ligand, or was on Mo or a compound.", "In all 26 whole reactions that were checked against tabulated enthalpies (of metal halides, carbonyls and RuO₄), all four methods put the way from the gaseous precursor to the film too far uphill, by a mean 1.6 to 1.9 eV a molecule (47% to 57% of the mean size). Their spread doesn't show this error, and how it's shared among the steps is unknown.", "A random 75 early fragments were searched again, about three times as hard and from another seed. In rev-vdW-DF2 that found a state over 0.1 eV lower (3% of a mean formation energy) in 6 of them, by at most 0.8 eV. The larger ones among them had had about 50 to 65 starts on PET-MAD, where later ones have 112."], "first_starts_that_became_something_else_on_PET-MAD": {"Co(CH2CH)(tmeda)Cl* + H*": 10, "Co(CH2CH)(tmeda)* + Cl* + H*": 7, "Co(tmeda)(C2H4)* + Cl*": 4, "CoH(CH2CH)(tmeda)Cl*": 3, "others": 3}, "formation_energy_eV": {"reaction": "Co(solid) + 8 CH4(g) + 2 NH3(g) + HCl(g) → Co(tmeda)(C2H4)Cl* + 9.5 H2(g)", "rev-vdW-DF2": 5.2, "optB88-vdW": 5.04, "RPBE": 9.33, "range": "4.29 eV, 66% of their mean size (0.16 eV without RPBE)", "signs": "agree"}, "in_rev-vdW-DF2": {"bonded": "Co to 2 Al and 2 Co; C to 1 Al and 2 Co; H to 1 Co; C to 1 Co; N to 1 Al; Cl to 1 Al and 1 Co", "bonds_to_the_slab_Å": {"Co1–Al(s)": [2.38, 2.39], "Co1–Co(s)": [2.66, 2.7], "C2–Co(s)": [2.11, 2.16], "C2–Al(s)": [2.23], "H3–Co(s)": [1.78], "C5–Co(s)": [2.04], "N12–Al(s)": [2.34], "Cl32–Co(s)": [2.34], "Cl32–Al(s)": [2.65]}, "own_bonds_Å": {"C2–H3": 1.16, "Co1–C5": 2.04, "C2–C5": 1.47, "Co1–H6": 1.74, "C5–H6": 1.15, "C8–N12": 1.48, "N12–C13": 1.48, "N12–C17": 1.48, "C17–C20": 1.52, "Co1–N23": 2.15, "C20–N23": 1.49, "N23–C24": 1.48, "N23–C28": 1.48, "Co1–Cl32": 2.54}, "bader_charge_e": -1.49, "bader_charges_e": {"Co1": -0.09, "C2": -0.5, "C5": -0.24, "C8": 0.28, "N12": -1.06, "C13": 0.29, "C17": 0.29, "C20": 0.28, "N23": -0.93, "C24": 0.28, "C28": 0.3, "Cl32": -0.63}, "work_function_eV": {"clean": 5.01, "with_it": 3.56}, "d_band_centre_of_the_bonded_atoms_when_clean_eV": -0.72, "moment_of_the_cell_μB": 1.83, "largest_move_of_a_slab_atom_Å": 0.33, "wavenumbers_cm-1": "63 70 71 91 105 115 125 142 152 156 186 189 194 198 214 232 255 271 289 300 303 307 323 335 349 367 429 439 452 463 494 522 680 767 786 808 849 961 967 980 997 1010 1016 1053 1057 1077 1088 1122 1125 1132 1149 1171 1176 1180 1220 1226 1262 1296 1303 1324 1373 1377 1383 1389 1405 1410 1416 1418 1425 1427 1433 1439 1440 1446 1452 1457 2328 2429 2799 2832 2868 2882 2887 2889 2892 2896 2915 2971 2976 2994 2996 3003 3013 3027 3044 3053", "poses_and_their_eV_above_it_on_the_structures_mesh": [["Co to 2 Al and 2 Co; C to 1 Al and 2 Co; H to 1 Co; C to 1 Co; N to 1 Al; Cl to 1 Al and 1 Co", 0.0], ["Co to 1 Al and 2 Co; C to 1 Al and 2 Co; H to 1 Co; C to 1 Co; Cl to 1 Al and 1 Co", 0.35], ["Co to 2 Al and 1 Co; C to 1 Al and 2 Co; H to 1 Co; Cl to 2 Al and 2 Co", 0.52], ["Co to 2 Al and 1 Co; C to 1 Co (×2); H to 1 Co; Cl to 1 Al and 2 Co", 0.57]], "structure_Å": "Co1 0.00 0.00 1.74; C2 0.37 -3.10 1.53; H3 -0.77 -3.27 1.65; H4 0.89 -3.97 1.97; C5 0.83 -1.83 2.12; H6 0.03 -1.37 2.81; H7 1.76 -1.90 2.69; C8 4.97 1.62 3.02; H9 5.12 1.64 4.12; H10 5.83 2.09 2.52; H11 4.92 0.58 2.68; N12 3.73 2.33 2.66; C13 3.79 3.70 3.20; H14 4.70 4.19 2.82; H15 2.94 4.29 2.85; H16 3.82 3.69 4.30; C17 2.60 1.56 3.24; H18 2.52 0.62 2.66; H19 2.86 1.30 4.29; C20 1.28 2.32 3.20; H21 1.24 3.07 4.01; H22 1.17 2.84 2.23; N23 0.09 1.43 3.34; C24 -1.10 2.31 3.42; H25 -1.16 2.91 2.50; H26 -2.01 1.71 3.51; H27 -1.00 2.99 4.29; C28 0.16 0.67 4.61; H29 1.01 -0.03 4.60; H30 0.27 1.36 5.47; H31 -0.77 0.10 4.73; Cl32 -2.49 -0.37 2.03; Al(s) 1.33 0.78 -0.09; Al(s) -1.12 -0.89 -0.17; Co(s) -1.00 1.59 -0.20; Co(s) 1.15 -1.75 0.10; Al(s) 1.34 -4.27 -0.10; Co(s) -1.01 -3.35 -0.11; Al(s) 3.61 2.39 0.33; Co(s) -3.39 -0.03 -0.10"}, "doubts": ["Some of these results are doubtful; see the notes after them."], "notes_on_the_results": {"doubts": ["It has a moment, but r²SCAN+rVV10 would make the whole slab a magnet. So that method ran without spin, and its energy includes rev-vdW-DF2's change with spin, of -0.20 eV.", "It has a pose 0.33 eV lower in rev-vdW-DF2 that counts as broken, though its Co–Cl distance is only 2.91 Å, so its energy depends on where a bond is taken to end.", "The solid metal has r²SCAN+rVV10's own change with spin, which is larger than rev-vdW-DF2's. So no energy against it is given in that method where the surface takes rev-vdW-DF2's.", "In DFT 2 of its 6 starts didn't stay whole, and the lowest of those became Co(tmeda)(C2H4)* + Cl*, so this minimum may be a high and short-lived one, whose energy is no guide to how strongly the face binds it."]}, "run_times": ["a search for a fragment's poses with the learned potential PET-MAD (144 atoms): 2,050 s on 16 vCPUs (Intel Xeon).", "relaxations with a learned potential, and not DFT (144 atoms): 47 s on one shared H100.", "rev-vdW-DF2 relaxation of a slab, 7 runs (112 to 144 atoms): 90 to 2,518 s each on 16 vCPUs (AMD EPYC, Intel Xeon).", "rev-vdW-DF2 single point on a slab, with a search for lower electronic states, 4 runs (112 to 144 atoms): 39 to 2,583 s each on 16 vCPUs (AMD EPYC, Intel Xeon).", "r²SCAN+rVV10 single point on a slab, with a search for lower electronic states, 2 runs (112 to 144 atoms): 229 to 588 s each on 16 vCPUs (AMD EPYC, Intel Xeon).", "optB88-vdW single point on a slab, with a search for lower electronic states, 2 runs (112 to 144 atoms): 59 to 1,170 s each on 16 vCPUs (AMD EPYC).", "RPBE single point on a slab, with a search for lower electronic states, 2 runs (112 to 144 atoms): 37 to 2,071 s each on 16 vCPUs (AMD EPYC).", "rev-vdW-DF2 force constants of an adsorbate by finite differences in the DFT code, 6 runs (144 atoms): 1,316 to 4,067 s each on 16 vCPUs (AMD EPYC, Intel Xeon)."]}